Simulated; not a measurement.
{"formula": "La12ZnSn3", "space_group": "P4/mmm", "property": "magnetic ground state among collinear orders", "method": {"name": "r²SCAN", "program": "dft", "known_error": "On metals with no moment on V to Ni or in an f shell in our tests, it told rightly whether a magnet has a net moment or is an antiferromagnet in 4 of 7, gave moments to 7 of 18 that have no magnetic order, and made weak magnets' moments several times too large. Its competing phases and elements may have used any of our builds. Put on one zero, their energies agreed within 0.13 meV per atom in nine of ten, but about one magnetic run in fifty ended in another state."}, "notes": ["The moments are spins alone, and a site's is that within a sphere whose radius is about 0.4 of its atom's shortest bond.", "A label such as La1 counts that element's sites, in the structure's order.", "The values with spin–orbit coupling rest on a further run, with no atom moved and the spins started along c. All the others leave it out.", "The polarisation is averaged over about 0.1 eV."], "caution": "Some of these results are doubtful; see the notes after them.", "structure": {"cell": {"a": 5.037, "c": 20.036}, "sites": [["La", "1a", 0, 0, 0], ["La", "1b", 0, 0, 0.5], ["La", "2g", 0, 0, 0.2462], ["La", "4i", 0, 0.5, 0.1218], ["La", "4i", 0, 0.5, 0.3739], ["Zn", "1c", 0.5, 0.5, 0], ["Sn", "1d", 0.5, 0.5, 0.5], ["Sn", "2h", 0.5, 0.5, 0.2471]], "relaxed_in": "r²SCAN", "starting_structure": "a calculated one from the Alexandria database"}, "values": {"magnetic_order": "ferromagnetic", "kind_of_order_is_decided_in_this_method": false, "net_moment_μB_per_formula_unit": 2.02, "magnetisation_T": 0.046, "site_moments_μB": {"La1": 0.11, "La2": 0.14, "La3": 0.07, "La4": 0.1, "La5": 0.11}, "spin_polarisation_at_fermi_level_percent": 2, "with_spin_orbit": {"net_spin_moment_μB_per_formula_unit": 0.23}, "without_it_on_the_same_k_points": {"net_spin_moment_μB_per_formula_unit": 0.15}, "list_of_orders": [{"order": "parallel spins", "energy_meV_per_magnetic_atom": 0}, {"order": "spins opposed in all of the La1–La3 pairs at 4.93 Å", "energy_meV_per_magnetic_atom": 2.3}, {"order": "no moments", "energy_meV_per_magnetic_atom": 2.9}]}, "ground_state": {"method": "r²SCAN", "program": "dft", "energy_above_hull_meV_per_atom": 29}, "notes_on_the_results": {"notes": ["By their coarse meshes of k-points, the list's energies can be several meV off.", "The magnetic order is undecided, since the lowest states are too close to rank with confidence. One of them has no moments, and the values are for another. DFT often gives a metal weak moments that the real one lacks, so this one's may not be real.", "No state is clearly lower than this one, of those found from 65 collinear starts. The list's distances and energies, per La, are from rougher runs with fewer k-points, on the structure relaxed from parallel spins. With the two compared states relaxed and with the full k-points, the best other state, which has no moments, lies 0.4 meV per La higher. One rougher run, whose opposed spins are slight within the atomic spheres, ended 2.7 meV per La above parallel spins, and isn't counted among the other states.", "Its states at the Fermi level have no value with spin–orbit coupling, since the ground state and the further runs with it and without it don't all have the same net moment, which may or may not be the coupling's doing."]}}